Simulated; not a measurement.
{"formula": "Cr5B3", "space_group": "I4/mcm", "property": "thermal expansion", "method": {"name": "the quasi-harmonic approximation to first order (Grüneisen's relation), by finite displacements in r²SCAN", "program": "The DFT code for the forces and stresses, with our own scripts for the phonons and their sums", "known_error": "In our test of r²SCAN on 24 metals, mostly elements, the mean coefficient near 300 K was typically 10% from the measured one, and nine in ten were within 27%, while along an axis r²SCAN and PBEsol differed by up to 7 × 10⁻⁶/K in seven metals, and by 17 in a layered one."}, "notes": ["The phonons are frozen waves at one special wavevector, in a supercell of 32 atoms, with the crystal pulled and pushed by up to 0.8%.", "The modes and the stiffness are kept as at 0 K, so above 300 K a real crystal's coefficient usually rises further than these do.", "The full quasi-harmonic approximation, which lets the crystal soften as it swells and here, as a simplification, takes each frequency as a straight line in the strain, is no surer than the first order.", "In our test, a finer set of wavevectors typically moved the Grüneisen parameter of a group of modes by under 0.1, but by up to 0.4, and its mean frequency by up to 6%.", "The listed modes are at the volume of 0 K, and their Grüneisen parameters are for pressure from all sides. A single mode's is less sure than a group's, above all at a low frequency.", "In a metal the axes are much less sure than their mean.", "Left out are defects, melting and other changes of phase, and any anharmonicity beyond the modes' shift with strain.", "A mean coefficient is over the directions, and at one temperature unless a range is named. The bulk moduli are Reuss's bound. Those at 0 and 300 K are the static lattice's at those temperatures' volumes, so they have only the softening that comes from swelling. The modes are grouped by frequency, and their Grüneisen parameters are weighted by heat capacity. Those, the thermal pressures and any compliances are at the volume of 0 K with zero-point motion, and the mean coefficient is the thermal pressure over three times the modulus there.", "Wavevectors q are in the reciprocal axes of the conventional cell.", "The remaining notes are on the crystal's structure and ground state.", "r²SCAN puts the magnetic metals Cr, Fe and Co too low in energy beside many of their compounds, so one that has been made can seem unstable, most of all where that element is among its competing phases."], "structure": {"cell": {"a": 5.41, "c": 9.862}, "sites": [["Cr", "4c", 0, 0, 0], ["Cr", "16l", 0.1714, 0.6714, 0.1459], ["B", "4a", 0, 0, 0.25], ["B", "8h", 0.3819, 0.8819, 0]], "relaxed_in": "r²SCAN", "starting_structure": "a calculated one from the Materials Project"}, "values": {"mean_linear_expansion_at_300_K_1e-6_per_K": 6.0, "expansion_by_axis_at_300_K_1e-6_per_K": {"a": 4.8, "b": 4.8, "c": 8.3}, "thermal_pressure_by_axis_at_300_K_MPa_per_K": {"a": 5.0, "b": 5.0, "c": 6.2}, "compliances_at_0_K_per_TPa": {"S11 + S12": 1.61, "S13": -0.53, "S33": 2.19}, "mean_linear_expansion_by_temperature_1e-6_per_K": {"100 K": 1.8, "200 K": 4.6, "300 K": 6.0, "400 K": 6.8, "500 K": 7.2, "700 K": 7.7, "1000 K": 8.1, "1300 K": 8.3}, "mean_linear_expansion_from_300_to_1000_K_1e-6_per_K": 7.4, "fully_quasi_harmonic_expansion_at_300_K_1e-6_per_K": 6.1, "electrons_part_of_expansion_1e-6_per_K": 0.1, "mean_gruneisen_parameter_at_300_K": 1.57, "mean_frequency_by_third_of_the_modes_cm-1": {"lowest": 228, "middle": 324, "highest": 627}, "gruneisen_parameter_by_third_of_the_modes": {"lowest": 1.5, "middle": 1.6, "highest": 1.5}, "part_of_mean_expansion_by_third_of_the_modes_1e-6_per_K": {"lowest": 2.3, "middle": 2.3, "highest": 1.2}, "thermal_pressure_at_300_K_MPa_per_K": 5.4, "zero_point_swelling_percent_of_volume": 0.65, "volume_at_300_K_Å3_per_atom": 9.1, "density_at_300_K_g_per_cm3": 6.67, "static_bulk_modulus_GPa": 309, "bulk_modulus_at_0_K_GPa": 302, "bulk_modulus_at_300_K_GPa": 299, "heat_capacity_at_constant_pressure_at_300_K_J_per_K_mol_atoms": 19.1, "specific_heat_at_300_K_J_per_g_K": 0.524, "electrons_part_of_heat_capacity_J_per_K_mol_atoms": 0.5, "calculated_wavevectors": [{"at": "q = (1/2, 1/2, 0)", "modes_as_cm-1_and_gruneisen_parameter": [[178, 1.48], [179, 1.75], [207, 1.55], [209, 1.66], [210, 1.18], [211, 1.28], [226, 1.45], [229, 1.41], [238, 1.41], [241, 1.76], [247, 1.17], [248, 1.53], [248, 1.41], [255, 1.9], [258, 2.12], [264, 1.61], [276, 1.62], [277, 1.82], [280, 1.65], [282, 1.91], [291, 1.5], [296, 1.51], [301, 1.3], [304, 1.38], [308, 2.03], [310, 1.61], [311, 1.65], [312, 1.59], [348, 1.59], [356, 1.55], [460, 1.84], [466, 1.85], [535, 1.95], [544, 1.92], [550, 1.86], [554, 1.85], [578, 1.23], [583, 1.23], [608, 1.32], [613, 1.3], [617, 1.44], [624, 1.43], [668, 1.41], [678, 1.42], [688, 1.36], [691, 1.36], [747, 1.26], [755, 1.26]]}]}, "measured": ["Measured: linear thermal expansion coefficient 13.7 10⁻⁶/K (Cr5B3 type).", "Measured: linear thermal expansion coefficient 13.7 10⁻⁶/K (300 to 1300 K).", "Measured: volume 9.18 Å³/atom (diffraction)."], "ground_state": {"method": "r²SCAN", "program": "dft", "energy_above_hull_meV_per_atom": 39, "magnetic_order": "none"}, "notes_on_the_results": {"notes": ["The wavevectors were chosen by the learned potentials PET-OMAD and PET-MAD, which give 7.3 and 7.8 × 10⁻⁶/K for the mean coefficient at 300 K, on structures that the potentials relaxed and DFT didn't. In our tests such a set typically missed a denser one's mean coefficient by 1%, and one time in ten by 4%, and an axis by three times as much.", "No mode at these wavevectors has a negative Grüneisen parameter.", "In DFT the crystal has no imaginary mode at the wavevectors that were calculated for these numbers, near the volume that zero-point motion gives it. The electrons are smeared by 0.25 eV, which can hide an instability that comes from states near the Fermi level. The crystal is stable throughout the zone in the learned potentials PET-OMAD, PET-MAD and PET-OMat, on structures that the potentials relaxed and DFT didn't.", "A separate calculation of its harmonic spectrum, by frozen waves, found no imaginary mode at its own wavevectors."]}, "run_times": {"this_property": ["The learned potential PET-OMAD, relaxation, and quasi-harmonic phonons in supercells (16-atom unit cell): 1.7 min on 4 vCPUs (AMD EPYC).", "The learned potential PET-MAD, relaxation, and quasi-harmonic phonons in supercells (16-atom unit cell): 4.3 min on 4 vCPUs (AMD EPYC).", "The learned potential PET-OMat, relaxation, and quasi-harmonic phonons in supercells (16-atom unit cell): 86 s on 4 vCPUs (Intel Xeon).", "r²SCAN single point, 16 runs (16 atoms, 245 k-points): 19 to 37 s each on 4 vCPUs (Intel Xeon), summing to 6.5 min.", "r²SCAN single point, 36 runs (32 atoms, 108 k-points): 19 s to 1.8 min each on 16 vCPUs, summing to 25 min.", "Together these used 7.6 vCPU-hours."]}}